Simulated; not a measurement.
{"formula": "Zr2TiPdN", "space_group": "P4/mmm", "property": "orbital make-up of the electronic states", "method": {"name": "r²SCAN, with Löwdin's projections of the states", "program": "our DFT code", "known_error": "In our tests on 61 crystals, our DFT code and VASP agreed within 0.05 eV on a centre and 1 point on a share nine times in ten, but another choice of orbitals often changes a share by 10 to 60% of itself, and typically moves a centre by 0.1 eV, or by 0.3 for an early metal's d and 0.7 for a metal's p."}, "notes": ["Our DFT code projects the states on free atoms' orbitals, made orthogonal by Löwdin's method, and our own script averages over energy, so counts and shares are approximate.", "A shell's centre is the mean energy of the middle 80% of its filled states, over all its element's atoms, and its marks are the means around their 10% and 90% points. Its count includes its share of the bonds, so a formally empty shell has one too.", "What a shell has below the lowest energy that is counted, as in the 2s bands of N, O and F, is left out, so its count can be short.", "Energies are from the Fermi level, and states are counted down to −12 eV. A shell may have gaps between its marks, so its centre is a mean and needn't be a level. Weight in a distant band can pull a mark far out, and the centre too.", "Densities of states are of both spins, and are converged to about 5%, except beside narrow peaks and in dips. Those at the Fermi level are averaged over about 0.1 eV, so beside a steep edge they take in its tail.", "The rest of the states lies in shells that aren't named, such as most elements' outer s, or in no orbital, as between the atoms. Most metals' empty p shells aren't projected on, so their neighbours' counts and shares take in part of that weight.", "The remaining notes are on the crystal's structure and ground state.", "r²SCAN can give a metal moments that are too large, or that the real one lacks, and can choose the wrong order."], "structure": {"cell": {"a": 4.471, "c": 4.039}, "sites": [["Zr", "2e", 0, 0.5, 0.5], ["Ti", "1a", 0, 0, 0], ["Pd", "1c", 0.5, 0.5, 0], ["N", "1b", 0, 0, 0.5]], "relaxed_in": "r²SCAN", "starting_structure": "a calculated one from the Alexandria database"}, "values": {"filled_shells": {"Zr 4d": {"electrons_per_atom": 2.9, "centre_eV": -2.18, "lower_mark_eV": -5.4, "upper_mark_eV": -0.3}, "Ti 3d": {"electrons_per_atom": 2.7, "centre_eV": -1.69, "lower_mark_eV": -5.3, "upper_mark_eV": -0.2}, "Pd 4d": {"electrons_per_atom": 9.2, "centre_eV": -3.29, "lower_mark_eV": -3.9, "upper_mark_eV": -2.3}, "N 2p": {"electrons_per_atom": 4.1, "centre_eV": -5.14, "lower_mark_eV": -6.4, "upper_mark_eV": -3.5}}, "states_at_the_fermi_level_per_eV_per_atom": 0.7, "mean_states_per_eV_per_atom_in_ranges_from_the_fermi_level": {"−1.5 to 0 eV": 0.79, "−0.3 to 0 eV": 0.92, "0 to 0.3 eV": 0.57, "0 to 1.5 eV": 0.73}, "shares_at_the_fermi_level_percent": {"Zr 4d": 45, "Ti 3d": 32, "Pd 4d": 9, "N 2p": 1, "the rest": 13}, "states_at_the_fermi_level_per_eV_per_atom_of_its_element": {"Zr 4d": 0.78, "Ti 3d": 1.14, "Pd 4d": 0.31, "N 2p": 0.03}}, "ground_state": {"method": "r²SCAN", "program": "our DFT code", "energy_above_hull_meV_per_atom": 93, "magnetic_order": "ferromagnetic"}, "notes_on_the_results": {"notes": ["Within 1.5 eV of the Fermi level the density of states, per eV and atom and averaged over about 0.1 eV, is highest (1.07) at −0.95 eV. Within 1.5 eV of the Fermi level it is lowest (0.43) at −1.45 eV."]}, "run_times": {"this_property": ["Our DFT code, r²SCAN single point with density of states (5 atoms, 576 k-points, 3,600-point k-mesh for the density of states, spin-polarised): 23 s on 16 vCPUs (AMD EPYC)."]}}